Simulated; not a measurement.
{"formula": "Al4SnSe7", "space_group": "Pmn2_1", "property": "orbital make-up of the electronic states", "method": {"name": "r²SCAN+rVV10, with Löwdin's projections of the states", "program": "our DFT code", "known_error": "In our tests on 61 crystals, our DFT code and VASP agreed within 0.05 eV on a centre and 1 point on a share nine times in ten, but another choice of orbitals often changes a share by 10 to 60% of itself, and typically moves a centre by 0.1 eV, or by 0.3 for an early metal's d and 0.7 for a metal's p."}, "notes": ["Our DFT code projects the states on free atoms' orbitals, made orthogonal by Löwdin's method, and our own script averages over energy, so counts and shares are approximate.", "A shell's centre is the mean energy of the middle 80% of its filled states, over all its element's atoms, and its marks are the means around their 10% and 90% points. Its count includes its share of the bonds, so a formally empty shell has one too.", "Energies are from the valence-band top, and states are counted down to −17 eV. A shell may have gaps between its marks, so its centre is a mean and needn't be a level. Weight in a distant band can pull a mark far out, and the centre too.", "The shares of the highest filled and the lowest empty state are means over any states that are degenerate with them. Those within 0.3 eV can differ, since a flatter band nearby can outweigh that state.", "The rest of the states lies in shells that aren't named, such as most elements' outer s, or in no orbital, as between the atoms.", "These states are calculated without spin–orbit coupling, which would split Se 4p and Sn 5p.", "The remaining notes are on the crystal's structure and ground state.", "The crystal lies 19 meV per atom above another structure of this formula, one built by analogy with a form of Ga₄SnSe₇, in space group Pc.", "The gap in r²SCAN+rVV10 is typically 20 to 30% too narrow, by our tests."], "values": {"filled_shells": {"Al 3p": {"electrons_per_atom": 1.7, "centre_eV": null, "lower_mark_eV": null, "upper_mark_eV": -1.5}, "Sn 5s": {"electrons_per_atom": 1.9, "centre_eV": -5.29, "lower_mark_eV": -7.4, "upper_mark_eV": -0.8}, "Sn 5p": {"electrons_per_atom": 1.6, "centre_eV": null, "lower_mark_eV": null, "upper_mark_eV": -0.6}, "Se 4p": {"electrons_per_atom": 4.6, "centre_eV": -2.33, "lower_mark_eV": -5.1, "upper_mark_eV": -0.5}}, "shares_within_0.3_eV_of_the_valence_band_top_percent": {"Se 4p": 89, "Al 3p": 4, "Sn 5p": 2, "Sn 5s": 1, "the rest": 4}, "shares_within_0.3_eV_of_the_conduction_band_bottom_percent": {"Sn 5p": 55, "Se 4p": 13, "Al 3p": 11, "the rest": 20}, "shares_of_the_highest_filled_state_percent": {"Se 4p": 95, "Al 3p": 1, "the rest": 3}, "shares_of_the_lowest_empty_state_percent": {"Sn 5p": 59, "Al 3p": 13, "Se 4p": 9, "the rest": 19}}, "structure": {"cell": {"a": 15.427, "b": 6.623, "c": 6.251}, "sites": [["Al", "4b", 0.1236, 0.1591, 0], ["Al", "4b", 0.2464, 0.6798, 0.0075], ["Sn", "2a", 0, 0.4758, 0.5405], ["Se", "2a", 0, 0.3591, 0.1001], ["Se", "4b", 0.1187, 0.1688, 0.6123], ["Se", "4b", 0.1191, 0.8287, 0.1267], ["Se", "4b", 0.2452, 0.6709, 0.6176]], "relaxed_in": "r²SCAN+rVV10", "starting_structure": "a calculated one from the Alexandria database"}, "ground_state": {"method": "r²SCAN+rVV10", "program": "our DFT code", "energy_above_hull_meV_per_atom": 19, "magnetic_order": "none"}, "notes_on_the_results": {"notes": ["Part of Al 3p lies far down, among the s bands, which pull its lower mark down to −13.0 eV, and can pull its centre too, which comes out at −5.70 eV, so neither is given as a value.", "Part of Sn 5p lies far down, among the s bands, which pull its lower mark down to −9.6 eV, and can pull its centre too, which comes out at −2.58 eV, so neither is given as a value."]}, "run_times": {"this_property": ["Our DFT code, r²SCAN+rVV10 single point with density of states (24 atoms, 48 k-points, 324-point k-mesh for the density of states): 2.2 min on 16 vCPUs (AMD EPYC)."]}}